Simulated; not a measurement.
{"formula": "MnFeRhGe", "space_group": "Pmn2_1", "property": "magnetic moments under pressure", "method": {"name": "r²SCAN, from cells of slightly less and more volume with the shape and atoms relaxed, at 0 K", "program": "dft", "known_error": "In our tests of r²SCAN on three strongly magnetic metals, the net moment's fall with pressure was within 12% of the measured one in two of them, but three times too small in YFe₂, and in 29 crystals whose d ln m/d ln V was 1 or more, another meta-GGA found no magnetic order in half, and typically differed by a factor of two in the rest."}, "notes": ["The remaining notes are on the crystal's structure and ground state.", "r²SCAN puts the magnetic metals Cr, Fe and Co too low in energy beside many of their compounds, so one that has been made can seem unstable, most of all where that element is among its competing phases.", "r²SCAN can give a metal moments that are too large, or that the real one lacks, and can choose the wrong order."], "caution": "The crystal's structure or ground state is in some doubt; see the notes after the results.", "structure": {"cell": {"a": 4.11, "b": 4.158, "c": 6.151}, "sites": [["Mn", "2a", 0, 0.2334, 0], ["Fe", "2a", 0, 0.7348, 0.2455], ["Rh", "2a", 0, 0.7403, 0.7504], ["Ge", "2a", 0, 0.2487, 0.4997]], "relaxed_in": "r²SCAN", "starting_structure": "a calculated one from the Open Quantum Materials Database"}, "values": {"log_moment_slope_with_log_volume": 1.12, "hydrostatic_bulk_modulus_GPa": 149}, "ground_state": {"method": "r²SCAN", "program": "dft", "energy_above_hull_meV_per_atom": 145, "magnetic_order": "antiferromagnetic"}, "notes_on_the_results": {"notes": ["With 2% less and more volume (steps of 0.02 in ln V), and the shape and atoms relaxed, in the same magnetic order, the pressure changes by +3.12 and −2.83 GPa, which is a bulk modulus of 149 GPa. Each 1% of volume changes a by 0.24%, b by 0.34% and c by 0.42%.", "The integral of the spin density's size, which is 1.63 μB per atom, changes by −2.31% when squeezed and by +2.16% when stretched, so d ln m/d ln V is 1.12.", "The remaining notes are on the crystal's structure and ground state.", "The crystal's relaxation began in space group F-43m with 4 atoms in the primitive cell, and didn't keep that symmetry.", "Against the structure on which the magnetic orders were first compared, the lowest one's relaxation strains the crystal by up to 4.7% and shifts atoms by up to 0.07 Å."]}, "run_times": {"this_property": ["r²SCAN relaxation in a fixed cell, 8 runs (16 atoms, 420 k-points, spin-polarised): from 44 s (1 step) to 3.8 min (5 steps) on 16 vCPUs, summing to 11 min."]}}